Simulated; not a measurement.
{"series": "Ions by the loss of F from SiF₃₋ₙIₙ, in the gas", "what_changes": "the number of F ligands that I replaces, n", "about": "These values are gathered from the members' own records, and the series may have further members that aren't given here. A pair of members is compared in the methods that have both. The methods disagree on it if two put it in opposite orders, each by more than any stated margin, and it's otherwise too close to tell if one is within that margin. Signs are counted likewise. A percentage is null where the mean size is within the margin. Agreement between methods doesn't show that they're right.", "quantities": [{"quantity": "the threshold at 0 K of dissociative attachment, with the electron on what is lost, in eV", "methods_and_checks": ["A threshold is the least energy that an electron has to bring for the parts at rest, with no barrier or resonance calculated, and a negative one means that the step gives out energy. Single points in PySCF, in a triple-zeta basis with diffuse functions (quadruple zeta for CCSD(T)), on ωB97X-D3(BJ) structures, with a shared spin–orbit shift and, unless the value is vertical, zero-point energy. A member may never have been made. Each ion has the lowest form that any start reached. Other isomers weren't searched for, and may lie lower. Thresholds of attachment aren't checked against measurements."], "members": [{"member": "e⁻ + SiF3 → SiF2 + F⁻", "ωB97M-V": 0.94, "PBE0-D3(BJ)": 1.29, "r²SCAN-D4": 1.5, "B2GP-PLYP-D3(BJ)": 1.16, "CCSD(T)": 1.16}, {"member": "e⁻ + SiF2I → SiFI + F⁻", "ωB97M-V": 1.17, "PBE0-D3(BJ)": 1.44, "r²SCAN-D4": 1.62, "B2GP-PLYP-D3(BJ)": 1.32, "CCSD(T)": 1.32}, {"member": "e⁻ + SiFI2 → SiI2 + F⁻", "ωB97M-V": 1.26, "PBE0-D3(BJ)": 1.46, "r²SCAN-D4": 1.62, "B2GP-PLYP-D3(BJ)": 1.34, "CCSD(T)": 1.34}], "agreement": {"margin": 0.05, "all methods": {"on_each_member's_sign": {"agree": 3, "disagree": 0}, "on_each_pair's_order": {"agree": 2, "disagree": 0, "too_close_to_tell": 1}}, "PBE0-D3(BJ) against ωB97M-V": {"on_each_member's_sign": {"agree": 3, "disagree": 0}, "on_each_pair's_order": {"agree": 2, "disagree": 0, "too_close_to_tell": 1}, "mean_difference": 0.273, "mean_absolute_difference_as_percent_of_the_mean_size": 24.3, "mean_absolute_difference_in_changes_between_members_as_percent_of_their_mean_size": 46.9}, "r²SCAN-D4 against ωB97M-V": {"on_each_member's_sign": {"agree": 3, "disagree": 0}, "on_each_pair's_order": {"agree": 2, "disagree": 0, "too_close_to_tell": 1}, "mean_difference": 0.457, "mean_absolute_difference_as_percent_of_the_mean_size": 40.7, "mean_absolute_difference_in_changes_between_members_as_percent_of_their_mean_size": 62.5}, "B2GP-PLYP-D3(BJ) against ωB97M-V": {"on_each_member's_sign": {"agree": 3, "disagree": 0}, "on_each_pair's_order": {"agree": 2, "disagree": 0, "too_close_to_tell": 1}, "mean_difference": 0.15, "mean_absolute_difference_as_percent_of_the_mean_size": 13.4, "mean_absolute_difference_in_changes_between_members_as_percent_of_their_mean_size": 43.7}, "CCSD(T) against ωB97M-V": {"on_each_member's_sign": {"agree": 3, "disagree": 0}, "on_each_pair's_order": {"agree": 2, "disagree": 0, "too_close_to_tell": 1}, "mean_difference": 0.15, "mean_absolute_difference_as_percent_of_the_mean_size": 13.4, "mean_absolute_difference_in_changes_between_members_as_percent_of_their_mean_size": 43.7}}}, {"quantity": "the threshold at 0 K of dissociative ionisation, in eV", "methods_and_checks": ["A threshold is the least energy that an electron has to bring for the parts at rest, with no barrier or resonance calculated, and a negative one means that the step gives out energy. Single points in PySCF, in a triple-zeta basis with diffuse functions (quadruple zeta for CCSD(T)), on ωB97X-D3(BJ) structures, with a shared spin–orbit shift and, unless the value is vertical, zero-point energy. A member may never have been made. Each ion has the lowest form that any start reached. Other isomers weren't searched for, and may lie lower. The check that follows covers only the members that are marked as within it. On 16 measured thresholds of dissociative ionisation (of halomethanes, three hydrides and three carbonyls), ωB97M-V is off by a mean of 0.25 eV (2.1%), which passes the limit of 3% that was set beforehand, as do its trends."], "members": [{"member": "e⁻ + SiF3 → SiF2⁺ + F + 2 e⁻", "ωB97M-V": 15.06, "PBE0-D3(BJ)": 15.12, "r²SCAN-D4": 15.23, "B2GP-PLYP-D3(BJ)": 15.15, "CCSD(T)": 15.27}, {"member": "e⁻ + SiF2I → SiFI⁺ + F + 2 e⁻", "ωB97M-V": 13.98, "PBE0-D3(BJ)": 13.98, "r²SCAN-D4": 14.11, "B2GP-PLYP-D3(BJ)": 14.01, "CCSD(T)": 14.09}, {"member": "e⁻ + SiFI2 → SiI2⁺ + F + 2 e⁻", "ωB97M-V": 13.36, "PBE0-D3(BJ)": 13.25, "r²SCAN-D4": 13.37, "B2GP-PLYP-D3(BJ)": 13.28, "CCSD(T)": 13.36}], "agreement": {"margin": 0.05, "all methods": {"on_each_member's_sign": {"agree": 3, "disagree": 0}, "on_each_pair's_order": {"agree": 3, "disagree": 0}}, "PBE0-D3(BJ) against ωB97M-V": {"on_each_member's_sign": {"agree": 3, "disagree": 0}, "on_each_pair's_order": {"agree": 3, "disagree": 0}, "mean_difference": -0.0167, "mean_absolute_difference_as_percent_of_the_mean_size": 0.4, "mean_absolute_difference_in_changes_between_members_as_percent_of_their_mean_size": 10.0}, "r²SCAN-D4 against ωB97M-V": {"on_each_member's_sign": {"agree": 3, "disagree": 0}, "on_each_pair's_order": {"agree": 3, "disagree": 0}, "mean_difference": 0.103, "mean_absolute_difference_as_percent_of_the_mean_size": 0.7, "mean_absolute_difference_in_changes_between_members_as_percent_of_their_mean_size": 9.4}, "B2GP-PLYP-D3(BJ) against ωB97M-V": {"on_each_member's_sign": {"agree": 3, "disagree": 0}, "on_each_pair's_order": {"agree": 3, "disagree": 0}, "mean_difference": 0.0133, "mean_absolute_difference_as_percent_of_the_mean_size": 0.5, "mean_absolute_difference_in_changes_between_members_as_percent_of_their_mean_size": 10.0}, "CCSD(T) against ωB97M-V": {"on_each_member's_sign": {"agree": 3, "disagree": 0}, "on_each_pair's_order": {"agree": 3, "disagree": 0}, "mean_difference": 0.107, "mean_absolute_difference_as_percent_of_the_mean_size": 0.8, "mean_absolute_difference_in_changes_between_members_as_percent_of_their_mean_size": 12.4}}}, {"quantity": "the threshold at 0 K of dissociative attachment, with the electron on what remains, in eV", "methods_and_checks": ["A threshold is the least energy that an electron has to bring for the parts at rest, with no barrier or resonance calculated, and a negative one means that the step gives out energy. Single points in PySCF, in a triple-zeta basis with diffuse functions (quadruple zeta for CCSD(T)), on ωB97X-D3(BJ) structures, with a shared spin–orbit shift and, unless the value is vertical, zero-point energy. A member may never have been made. Each ion has the lowest form that any start reached. Other isomers weren't searched for, and may lie lower. Thresholds of attachment aren't checked against measurements."], "members": [{"member": "e⁻ + SiF3 → SiF2⁻ + F", "ωB97M-V": 4.07, "PBE0-D3(BJ)": 4.05, "r²SCAN-D4": 4.29, "B2GP-PLYP-D3(BJ)": 4.24, "CCSD(T)": 4.25}, {"member": "e⁻ + SiF2I → SiFI⁻ + F", "ωB97M-V": 3.43, "PBE0-D3(BJ)": 3.38, "r²SCAN-D4": 3.58, "B2GP-PLYP-D3(BJ)": 3.54, "CCSD(T)": 3.51}, {"member": "e⁻ + SiFI2 → SiI2⁻ + F", "ωB97M-V": 2.89, "PBE0-D3(BJ)": 2.82, "r²SCAN-D4": 3.0, "B2GP-PLYP-D3(BJ)": 2.96, "CCSD(T)": 2.9}], "agreement": {"margin": 0.05, "all methods": {"on_each_member's_sign": {"agree": 3, "disagree": 0}, "on_each_pair's_order": {"agree": 3, "disagree": 0}}, "PBE0-D3(BJ) against ωB97M-V": {"on_each_member's_sign": {"agree": 3, "disagree": 0}, "on_each_pair's_order": {"agree": 3, "disagree": 0}, "mean_difference": -0.0467, "mean_absolute_difference_as_percent_of_the_mean_size": 1.3, "mean_absolute_difference_in_changes_between_members_as_percent_of_their_mean_size": 4.2}, "r²SCAN-D4 against ωB97M-V": {"on_each_member's_sign": {"agree": 3, "disagree": 0}, "on_each_pair's_order": {"agree": 3, "disagree": 0}, "mean_difference": 0.16, "mean_absolute_difference_as_percent_of_the_mean_size": 4.6, "mean_absolute_difference_in_changes_between_members_as_percent_of_their_mean_size": 9.3}, "B2GP-PLYP-D3(BJ) against ωB97M-V": {"on_each_member's_sign": {"agree": 3, "disagree": 0}, "on_each_pair's_order": {"agree": 3, "disagree": 0}, "mean_difference": 0.117, "mean_absolute_difference_as_percent_of_the_mean_size": 3.4, "mean_absolute_difference_in_changes_between_members_as_percent_of_their_mean_size": 8.5}, "CCSD(T) against ωB97M-V": {"on_each_member's_sign": {"agree": 3, "disagree": 0}, "on_each_pair's_order": {"agree": 3, "disagree": 0}, "mean_difference": 0.09, "mean_absolute_difference_as_percent_of_the_mean_size": 2.6, "mean_absolute_difference_in_changes_between_members_as_percent_of_their_mean_size": 14.4}}}]}